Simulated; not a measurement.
{"stack_from_the_bottom_up": "Ru(0001) | 4 atomic planes of Mo2N(001) | Ru(0001)", "subject": "The electrical resistance and the adhesion of a thin crystalline layer between two conductors, as at the floor of a via in a chip's wiring.", "series": ["Conductors on both sides of 4 atomic planes of Mo2N(001) (what changes is the conductor, and with it the match of the lattices)", "Liners between two crystals of Ru(0001) (what changes is the liner, which is one sheet, a film of about 1 nm, or a few such films)"], "method": {"structure": "Plane-wave PAW r²SCAN in our DFT code, at 0 K, with a smooth cutoff centred on 510 eV and no spin–orbit coupling. The slab has 242 atoms and 108 Å², with vacuum beyond it and a dipole correction. Its crystals share one plane lattice, at which each bulk was relaxed along the normal. Each lead's outer planes keep that bulk's spacing, and the upper ones move as one block. The rest was relaxed with 8 k-points in the plane and 0.2 eV of Gaussian smearing, without spin.", "search": "The learned potentials PET-MAD-XS and PET-MAD proposed forms, in 360 relaxations and short anneals. Those varied each crystal's translation and twin, and the number of each lead's atoms at its face (by whole formula units), which come from or go to its bulk. 2 of 2 independent searches ended within 0.01 J/m² of PET-MAD's lowest. r²SCAN relaxed 7 forms, and the lowest that kept both leads' crystals whole is given. The faces, their terminations and orientation, and the repeat were chosen, and not searched. The interfaces were kept sharp, so mixing and reaction weren't tried.", "resistance": "Landauer transmission at zero bias between two semi-infinite perfect crystals, from plane-wave PAW DFT in our DFT code, in r²SCAN, PBEsol and LAK (the meta-GGA of Lebeda, Aschebrock and Kümmel), all on one structure. The junction's potential comes from a slab of 429 atoms, with about 15 Å or more of each crystal, k-points that span 38 Å or more, a Gaussian smearing of 0.1 eV and no search for lower electronic states. Each crystal's potential comes from a bulk run of its own. The plane waves fade out smoothly around 510 eV in r²SCAN, 480 eV in PBEsol and 570 eV in LAK. The conductance per area, G, is averaged over the electrons' energies at 300 K, with the atoms at rest, and is summed over 52 inequivalent k-points in r²SCAN, on a fixed mesh of 10×10. With G₁ and G₂ the perfect crystals' ballistic conductances, the specific resistance is 1/G − (1/G₁ + 1/G₂)/2, a formula that takes the arriving electrons' directions to be randomised. 1 fΩ m² is 10⁻¹⁵ Ω m².", "adhesion": "The work of adhesion parts two materials. A bare lead is left with a perfect, pure face, for which any atoms come from or go to its bulk, and a film stays on its other side. The stack has the same layers from both ends, so only its upper side was parted. Each half keeps the stack's plane lattice, and was shaken and relaxed by r²SCAN, with no search for reconstructions. The energies are single points with 16 k-points and 0.15 eV of smearing, extrapolated to none, each with a search for lower electronic states, which tries other magnetic orders in r²SCAN only. PBEsol and RPBE use r²SCAN's structures, scaled evenly to their own mean volume of the two leads."}, "checks_and_errors": {"resistance": "This method missed its lab check. On sharp joins of 27 pairs of elemental metals, the main method differed from the resistances measured in cold, mostly sputtered multilayers by a factor of 1.8 on average, with 16 too high, and several off by over threefold. A magnet counted by a quarter of the sum of its two spins' resistances. Without the 4 pairs that mix most in those samples the mean factor was 1.6. Where two pairs' measurements differ by over 75%, it ordered them rightly 83% of the time. Through a layer of h-BN it was many orders of magnitude under the one measurement, whose transferred sheet may not have been in clean contact. We found no usable measurement for a conducting liner, a residue or a compound's join. As a second code, SIESTA with TBtrans repeated 88 of our smaller junctions in PBEsol, on the same structures and by the same formula. Of those, 53 had a liner or residue, and 81 were drawn at random. It gave no result on 2 more. It hadn't finished 2 more. Our DFT code's whole resistance differed from SIESTA's by a median 1.9%, and by at most 17%.", "adhesion": "Works of adhesion missed our lab check, on 12 similar pairs, nearly all with Cu. Clean cells at 0 K differed from the measurements, most of which were made hot, by 99% of their size on average (10 too high).", "our_tests_of_these_stacks": "In 12 stacks, longer leads with refined k-points moved the resistance by under 4%, but by 9% through graphene. In eight, denser k-points moved the work by under 1%. Relaxing 4 Å more of each lead moved the work by up to 3%, and the resistance by up to 4% in six joins and by 5, 9 and 21% through three crystalline films. In 11 such stacks drawn at random, a search of twice the effort from another seed found a form over 0.01 J/m² lower once, by 0.08 J/m². The match matters more: Mo(001) | TiN(001) | Mo(001) had about three times the resistance and twice the adhesion with Mo[100] along TiN[110], atom for atom, as with their cube axes aligned, at 8:9 cells.", "limits": "The film has no vacancies or grain boundaries, and its atoms are at rest, so it lacks a real film's own resistivity, and its resistance needn't rise with its thickness. A real liner is often amorphous, off its formula or oxidised. A small repeat has no widely spaced misfit dislocations, and fixes the crystals' orientation and strain."}, "layers_in_r²SCAN": {"lower Ru": {"crystal": "hcp", "surface_cells": 17, "principal_strains_in_the_plane_percent": [1.2, -0.9], "strain_along_the_normal_percent": -0.1}, "Mo2N": {"crystal": "fcc metal with ordered N in half of its octahedral holes", "surface_cells": 6, "principal_strains_in_the_plane_percent": [1.8, -2.3], "height_from_its_lowest_atom_to_its_highest_A": 6.48, "mean_and_largest_distance_of_an_atom_from_its_crystal's_site_A": [0.14, 0.31], "least_angle_between_its_closest_rows_of_metal_atoms_and_those_of_the_crystal_below_deg": 4}, "upper Ru": {"crystal": "hcp", "surface_cells": 17, "principal_strains_in_the_plane_percent": [1.2, -0.9], "strain_along_the_normal_percent": -0.1, "least_angle_between_its_closest_rows_of_metal_atoms_and_those_of_the_crystal_below_deg": 4}, "atoms_added_to_the_lower_and_the_upper_lead's_perfect_face": [0, 0]}, "resistance": {"by_method": {"r²SCAN": {"specific_resistance_fOhm_m2": 2.08, "conductance_per_fOhm_m2": 0.3737, "perfect_crystal's_ballistic_conductance_per_fOhm_m2": 1.69, "percent_of_channels_reflected": 77.9, "change_in_the_resistance_on_every_other_k_point_percent": 0.1}, "PBEsol": {"specific_resistance_fOhm_m2": 1.99, "conductance_per_fOhm_m2": 0.3864, "perfect_crystal's_ballistic_conductance_per_fOhm_m2": 1.68, "percent_of_channels_reflected": 77.0, "change_in_the_resistance_on_every_other_k_point_percent": -0.1}, "LAK": {"specific_resistance_fOhm_m2": 2.18, "conductance_per_fOhm_m2": 0.3616, "perfect_crystal's_ballistic_conductance_per_fOhm_m2": 1.7, "percent_of_channels_reflected": 78.7, "change_in_the_resistance_on_every_other_k_point_percent": 0.1}}, "range_across_methods_as_percent_of_their_mean": 8.8, "what_it_adds_to_a_via_of_10_by_10_nm_in_r²SCAN_ohm": 20.8}, "adhesion": {"Mo2N | upper Ru": {"work_of_adhesion_J_m2": {"r²SCAN": 3.49, "PBEsol": 3.73, "RPBE": 2.78}, "work_functions_of_the_parted_faces_in_r²SCAN_eV": {"lower half": 3.67, "upper half": 4.95}}}, "other_low_forms": [{"r²SCAN_energy_over_the_given_form_J_m2": 0.031, "r²SCAN_specific_resistance_fOhm_m2": 1.93}], "with_copper_for_comparison": {"Cu(111) | 4 atomic planes of Mo2N(001) | Cu(111)": {"specific_resistance_fOhm_m2": {"r²SCAN": 2.49, "PBEsol": 2.43, "LAK": 2.53}, "work_of_adhesion_J_m2": {"r²SCAN": 2.37, "PBEsol": 2.6, "RPBE": 1.74}}}, "bonds_and_charges_in_r²SCAN": {"lower Ru | Mo2N": {"spacing_of_the_two_first_layers_A": 2.3, "their_ranges_of_heights_A": [0.31, 0.45], "pairs_of_the_two_materials": {"Ru-N": {"shortest_A": 2.13, "within_2.59_A": {"per_nm2": 2.8, "mean_A": 2.19}}, "Ru-Mo": {"shortest_A": 2.47, "within_3.48_A": {"per_nm2": 38.0, "mean_A": 2.88}}}, "atoms_at_the_interface": {"lower Ru": {"Ru": {"atoms": 17, "mean_bader_charge_e": -0.11}}, "Mo2N": {"Mo": {"atoms": 12, "mean_bader_charge_e": 0.9}, "N": {"atoms": 6, "mean_bader_charge_e": -1.48}}}}, "Mo2N | upper Ru": {"spacing_of_the_two_first_layers_A": 2.3, "their_ranges_of_heights_A": [0.48, 0.32], "pairs_of_the_two_materials": {"N-Ru": {"shortest_A": 2.15, "within_2.59_A": {"per_nm2": 2.8, "mean_A": 2.2}}, "Mo-Ru": {"shortest_A": 2.45, "within_3.48_A": {"per_nm2": 39.8, "mean_A": 2.9}}}, "atoms_at_the_interface": {"Mo2N": {"Mo": {"atoms": 12, "mean_bader_charge_e": 0.9}, "N": {"atoms": 6, "mean_bader_charge_e": -1.48}}, "upper Ru": {"Ru": {"atoms": 17, "mean_bader_charge_e": -0.12}}}}, "the leads' deeper relaxed planes": {"lower Ru": {"Ru": {"atoms": 34, "mean_bader_charge_e": 0.01}}, "upper Ru": {"Ru": {"atoms": 34, "mean_bader_charge_e": 0.01}}}, "net_bader_charge_e_per_nm2": {"lower Ru": -1.6, "Mo2N": 3.2, "upper Ru": -1.6}}, "structure": {"about": "The relaxed slab. Its first 34 atoms and its next 34 are perfect crystal, which the lower and the upper lead continue.", "cell_A": [[9.6716, 0.0, 0.0], [4.0187, 11.1671, 0.0], [0.0, 0.0, 41.0]], "atoms_A": [["Ru", 0.003, 0.002, 8.629], ["Ru", 8.914, 2.629, 8.629], ["Ru", 8.152, 5.257, 8.629], ["Ru", 7.391, 7.885, 8.629], ["Ru", 6.63, 10.512, 8.629], ["Ru", 1.85, 1.972, 8.629], ["Ru", 10.761, 4.6, 8.629], ["Ru", 9.999, 7.228, 8.629], ["Ru", 9.238, 9.855, 8.629], ["Ru", 4.458, 1.316, 8.629], ["Ru", 3.697, 3.943, 8.629], ["Ru", 2.936, 6.571, 8.629], ["Ru", 11.846, 9.198, 8.629], ["Ru", 7.067, 0.659, 8.629], ["Ru", 6.305, 3.286, 8.629], ["Ru", 5.544, 5.914, 8.629], ["Ru", 4.783, 8.541, 8.629], ["Ru", 5.139, 10.07, 6.5], ["Ru", 10.03, 1.531, 6.5], ["Ru", 9.269, 4.158, 6.5], ["Ru", 8.508, 6.786, 6.5], ["Ru", 7.747, 9.414, 6.5], ["Ru", 2.967, 0.874, 6.5], ["Ru", 2.206, 3.502, 6.5], ["Ru", 11.116, 6.129, 6.5], ["Ru", 10.355, 8.757, 6.5], ["Ru", 5.575, 0.217, 6.5], ["Ru", 4.814, 2.845, 6.5], ["Ru", 4.053, 5.472, 6.5], ["Ru", 3.292, 8.1, 6.5], ["Ru", 12.202, 10.727, 6.5], ["Ru", 7.422, 2.188, 6.5], ["Ru", 6.661, 4.815, 6.5], ["Ru", 5.9, 7.443, 6.5], ["Ru", 2.787, 1.923, 32.027], ["Ru", 2.026, 4.551, 32.027], ["Ru", 10.937, 7.178, 32.027], ["Ru", 10.176, 9.806, 32.027], ["Ru", 5.396, 1.266, 32.027], ["Ru", 4.634, 3.894, 32.027], ["Ru", 3.873, 6.521, 32.027], ["Ru", 12.784, 9.149, 32.027], ["Ru", 8.004, 0.609, 32.027], ["Ru", 7.243, 3.237, 32.027], ["Ru", 6.481, 5.865, 32.027], ["Ru", 5.72, 8.492, 32.027], ["Ru", 4.959, 11.12, 32.027], ["Ru", 9.851, 2.58, 32.027], ["Ru", 9.09, 5.208, 32.027], ["Ru", 8.328, 7.835, 32.027], ["Ru", 7.567, 10.463, 32.027], ["Ru", 1.671, 3.022, 34.156], ["Ru", 10.581, 5.649, 34.156], ["Ru", 9.82, 8.277, 34.156], ["Ru", 9.059, 10.904, 34.156], ["Ru", 4.279, 2.365, 34.156], ["Ru", 3.518, 4.992, 34.156], ["Ru", 2.757, 7.62, 34.156], ["Ru", 11.667, 10.248, 34.156], ["Ru", 6.887, 1.708, 34.156], ["Ru", 6.126, 4.336, 34.156], ["Ru", 5.365, 6.963, 34.156], ["Ru", 4.604, 9.591, 34.156], ["Ru", 9.495, 1.051, 34.156], ["Ru", 8.734, 3.679, 34.156], ["Ru", 7.973, 6.306, 34.156], ["Ru", 7.212, 8.934, 34.156], ["Ru", 2.432, 0.394, 34.156], ["Ru", 5.136, 10.059, 15.115], ["Ru", 10.029, 1.623, 14.935], ["Ru", 9.296, 4.116, 14.915], ["Ru", 8.481, 6.764, 14.952], ["Ru", 7.772, 9.329, 15.119], ["Ru", 2.974, 0.969, 14.992], ["Ru", 2.244, 3.438, 14.92], ["Ru", 11.043, 6.137, 14.996], ["Ru", 10.338, 8.768, 15.005], ["Ru", 5.567, 0.311, 15.147], ["Ru", 4.837, 2.866, 14.864], ["Ru", 3.97, 5.44, 15.121], ["Ru", 3.274, 8.097, 15.043], ["Ru", 12.176, 10.709, 15.17], ["Ru", 7.417, 2.289, 14.942], ["Ru", 6.645, 4.796, 14.964], ["Ru", 5.873, 7.42, 14.997], ["Ru", 9.659, 0.003, 12.946], ["Ru", 8.903, 2.625, 12.808], ["Ru", 8.139, 5.25, 12.828], ["Ru", 7.373, 7.894, 12.912], ["Ru", 6.636, 10.504, 12.973], ["Ru", 1.854, 1.97, 12.833], ["Ru", 10.776, 4.604, 12.825], ["Ru", 9.976, 7.216, 12.868], ["Ru", 9.231, 9.862, 12.948], ["Ru", 4.448, 1.3, 12.882], ["Ru", 3.709, 3.952, 12.832], ["Ru", 2.913, 6.567, 12.902], ["Ru", 11.854, 9.212, 12.943], ["Ru", 7.067, 0.654, 12.943], ["Ru", 6.321, 3.297, 12.783], ["Ru", 5.516, 5.908, 12.862], ["Ru", 4.769, 8.539, 12.95], ["Ru", 5.14, 10.068, 10.795], ["Ru", 10.032, 1.506, 10.746], ["Ru", 9.272, 4.164, 10.741], ["Ru", 8.5, 6.799, 10.75], ["Ru", 7.742, 9.421, 10.779], ["Ru", 2.969, 0.852, 10.753], ["Ru", 2.209, 3.501, 10.739], ["Ru", 11.116, 6.141, 10.741], ["Ru", 10.352, 8.771, 10.778], ["Ru", 5.581, 0.207, 10.779], ["Ru", 4.809, 2.831, 10.734], ["Ru", 4.041, 5.49, 10.753], ["Ru", 3.286, 8.105, 10.772], ["Ru", 12.205, 10.726, 10.781], ["Ru", 7.42, 2.165, 10.729], ["Ru", 6.65, 4.833, 10.733], ["Ru", 5.894, 7.455, 10.764], ["Mo", 0.314, 0.766, 17.253], ["Mo", 10.191, 10.098, 17.244], ["Mo", 6.358, 8.356, 17.362], ["Mo", 2.51, 6.465, 17.261], ["Mo", 8.151, 4.607, 17.127], ["Mo", 4.075, 2.716, 17.295], ["N", 9.063, 2.712, 17.551], ["N", 5.218, 0.866, 17.271], ["N", 5.34, 10.148, 17.232], ["N", 11.162, 8.295, 17.528], ["N", 7.329, 6.474, 17.546], ["N", 3.421, 4.634, 17.098], ["Mo", 10.886, 3.611, 17.258], ["Mo", 7.2, 1.762, 17.359], ["Mo", 7.332, 11.078, 17.318], ["Mo", 3.372, 9.208, 17.399], ["Mo", 9.265, 7.358, 17.286], ["Mo", 5.453, 5.602, 17.289], ["Mo", 2.307, 1.788, 19.131], ["Mo", 12.118, 11.088, 19.176], ["Mo", 8.258, 9.249, 19.149], ["Mo", 4.386, 7.363, 19.187], ["Mo", 10.166, 5.465, 19.075], ["Mo", 6.227, 3.645, 19.087], ["N", 4.297, 2.725, 19.419], ["N", 0.391, 0.858, 19.405], ["N", 10.188, 10.139, 19.379], ["N", 6.33, 8.293, 19.493], ["N", 2.403, 6.416, 19.418], ["N", 8.206, 4.586, 19.35], ["Mo", 3.384, 4.588, 19.262], ["Mo", 9.121, 2.72, 19.567], ["Mo", 5.238, 0.856, 19.401], ["Mo", 5.399, 10.157, 19.364], ["Mo", 11.179, 8.288, 19.559], ["Mo", 7.267, 6.445, 19.566], ["Mo", 1.382, 3.633, 21.25], ["Mo", 7.176, 1.79, 21.2], ["Mo", 7.336, 11.099, 21.116], ["Mo", 3.412, 9.211, 21.084], ["Mo", 9.22, 7.367, 21.419], ["Mo", 5.293, 5.504, 21.084], ["N", 10.144, 5.511, 21.205], ["N", 6.218, 3.641, 21.222], ["N", 2.362, 1.789, 21.272], ["N", 12.175, 11.092, 21.292], ["N", 8.255, 9.226, 21.255], ["N", 4.363, 7.363, 21.327], ["Mo", 2.386, 6.434, 21.563], ["Mo", 8.17, 4.566, 21.494], ["Mo", 4.31, 2.698, 21.516], ["Mo", 0.424, 0.876, 21.521], ["Mo", 10.228, 10.163, 21.505], ["Mo", 6.324, 8.28, 21.603], ["Mo", 3.362, 4.56, 23.31], ["Mo", 9.177, 2.684, 23.332], ["Mo", 5.223, 0.838, 23.344], ["Mo", 5.389, 10.18, 23.364], ["Mo", 11.268, 8.364, 23.323], ["Mo", 7.075, 6.411, 23.374], ["N", 5.231, 5.495, 23.109], ["N", 1.394, 3.638, 23.376], ["N", 7.171, 1.767, 23.34], ["N", 7.32, 11.078, 23.15], ["N", 3.459, 9.244, 23.093], ["N", 9.187, 7.374, 23.575], ["Mo", 4.294, 7.366, 23.534], ["Mo", 9.961, 5.496, 23.351], ["Mo", 6.29, 3.633, 23.39], ["Mo", 2.471, 1.779, 23.425], ["Mo", 12.225, 11.14, 23.439], ["Mo", 8.358, 9.262, 23.384], ["Ru", 1.618, 3.098, 25.517], ["Ru", 10.639, 5.674, 25.785], ["Ru", 9.771, 8.292, 25.515], ["Ru", 9.041, 10.81, 25.653], ["Ru", 4.264, 2.387, 25.481], ["Ru", 3.55, 5.053, 25.7], ["Ru", 2.753, 7.647, 25.701], ["Ru", 11.668, 10.125, 25.676], ["Ru", 6.887, 1.686, 25.466], ["Ru", 6.115, 4.399, 25.722], ["Ru", 5.409, 6.967, 25.744], ["Ru", 4.61, 9.542, 25.714], ["Ru", 9.537, 0.975, 25.554], ["Ru", 8.703, 3.765, 25.629], ["Ru", 8.008, 6.292, 25.746], ["Ru", 7.177, 8.957, 25.678], ["Ru", 2.418, 0.315, 25.641], ["Ru", 2.797, 1.932, 27.701], ["Ru", 2.052, 4.529, 27.789], ["Ru", 10.931, 7.193, 27.842], ["Ru", 10.159, 9.8, 27.78], ["Ru", 5.393, 1.275, 27.683], ["Ru", 4.628, 3.876, 27.76], ["Ru", 3.881, 6.523, 27.839], ["Ru", 12.767, 9.15, 27.816], ["Ru", 8.008, 0.614, 27.685], ["Ru", 7.244, 3.22, 27.717], ["Ru", 6.518, 5.873, 27.845], ["Ru", 5.709, 8.493, 27.834], ["Ru", 4.959, 11.139, 27.746], ["Ru", 9.847, 2.57, 27.681], ["Ru", 9.12, 5.196, 27.822], ["Ru", 8.325, 7.845, 27.81], ["Ru", 7.575, 10.464, 27.779], ["Ru", 1.666, 3.003, 29.879], ["Ru", 10.593, 5.641, 29.917], ["Ru", 9.819, 8.287, 29.903], ["Ru", 9.059, 10.92, 29.904], ["Ru", 4.281, 2.355, 29.882], ["Ru", 3.525, 4.978, 29.907], ["Ru", 2.758, 7.619, 29.915], ["Ru", 11.662, 10.27, 29.9], ["Ru", 6.884, 1.699, 29.866], ["Ru", 6.129, 4.315, 29.897], ["Ru", 5.371, 6.958, 29.921], ["Ru", 4.597, 9.607, 29.912], ["Ru", 9.485, 1.057, 29.886], ["Ru", 8.737, 3.656, 29.889], ["Ru", 7.986, 6.306, 29.923], ["Ru", 7.212, 8.945, 29.91], ["Ru", 2.43, 0.408, 29.889]]}, "run_times": ["r²SCAN relaxation of a bulk crystal, in our DFT code, 2 runs (2 to 6 atoms): 8 to 15 s each on 8 vCPUs (AMD EPYC).", "r²SCAN relaxation of the bulk crystals on their common plane lattice, in our DFT code (6 atoms): 63 s on 16 vCPUs (AMD EPYC).", "search for the stack's forms with the learned potentials PET-MAD-XS and PET-MAD, 2 runs (242 atoms): 1,241 to 1,399 s each on 16 vCPUs (AMD EPYC).", "r²SCAN relaxation of the stack, in our DFT code, 7 runs (241 to 242 atoms): 966 to 7,828 s each on 32 vCPUs (AMD EPYC, AMD EPYC 9755, Intel Xeon).", "r²SCAN single point of a strained bulk crystal, in our DFT code (2 atoms): 37 s on 16 vCPUs (AMD EPYC).", "r²SCAN single point, in our DFT code, 4 runs (85 to 242 atoms): 61 to 218 s each on one H100.", "r²SCAN relaxation of one of the parted halves, in our DFT code (157 atoms): 52 s on one H100.", "PBEsol relaxation of a bulk crystal, in our DFT code (2 atoms): 10 s on 8 vCPUs (AMD EPYC).", "PBEsol single point, in our DFT code, 3 runs (85 to 242 atoms): 32 to 108 s each on one H100.", "RPBE relaxation of a bulk crystal, in our DFT code (2 atoms): 10 s on 8 vCPUs (AMD EPYC).", "RPBE single point, in our DFT code, 3 runs (85 to 242 atoms): 34 to 121 s each on one H100.", "r²SCAN relaxation of one of the parted halves, in our DFT code (85 atoms): 154 s on 16 vCPUs (AMD EPYC 9R45).", "r²SCAN single point, in our DFT code, in which at least one calculation stopped for want of memory: 1,455 s on 16 vCPUs (Intel Xeon).", "PBEsol single point, in our DFT code, in which at least one calculation stopped for want of memory: 247 s on 16 vCPUs (Intel Xeon 6975P-C).", "RPBE single point, in our DFT code, in which at least one calculation stopped for want of memory: 402 s on 16 vCPUs (Intel Xeon).", "r²SCAN transmission in our DFT code, 2 runs (429 atoms): 410 to 423 s each on one H100.", "PBEsol transmission in our DFT code (429 atoms): 379 s on one H100.", "LAK transmission in our DFT code (429 atoms): 823 s on one H100."]}